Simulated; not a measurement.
{"formula": "LiGeBO4", "space_group": "I-4", "property": "band gap", "method": {"name": "HSE06, without phonons or spin–orbit coupling, but for the values that name the coupling", "program": "dft"}, "notes": ["HSE06's band edges were sought on its k-mesh, at points where the ground state's bands lie at or near their edges, and where its own levels pointed to a narrower gap. So a place that symmetry doesn't fix is usually taken from those bands, and is only rough.", "Coordinates of k are in the reciprocal axes of the conventional cell."], "values": {"band_gap_eV": 6.79, "gap_type": "indirect", "valence_top_at": "near k = (0.63, 0.07, 0)", "conduction_bottom_at": "Γ", "least_direct_gap_eV": 7.05, "least_direct_gap_at": "Γ", "band_gap_with_spin_orbit_eV": 6.79}, "structure": {"cell": {"a": 4.496, "c": 6.909}, "sites": [["Li", "2a", 0, 0, 0], ["Ge", "2b", 0, 0, 0.5], ["B", "2c", 0, 0.5, 0.25], ["O", "8g", 0.1706, 0.287, 0.3679]], "relaxed_in": "r²SCAN", "starting_structure": "a measured one from the Crystallography Open Database"}, "ground_state": {"method": "r²SCAN", "program": "dft", "energy_above_hull_meV_per_atom": 0, "band_gap_eV": 5.51, "magnetic_order": "none"}, "notes_on_the_results": {"notes": ["Spin–orbit coupling doesn't change the gap in r²SCAN on this structure, and so is taken not to change HSE06's."], "on_the_method": {"known_error": "In our tests on 19 crystals other than halides to which it gave over 6 eV, HSE06 missed the measured gap, mostly an edge of absorption, by 0.65 eV on average, and was usually too narrow."}}, "run_times": {"this_property": ["HSE06 single point with band energies (7 atoms, 75 k-points, bands at 5 k-points): 10 s on 16 vCPUs (AMD EPYC).", "r²SCAN+SOC single point with band energies (7 atoms, 5×5×5 k-mesh, with a search for the band edges over many further k-points): 8 s on 16 vCPUs (AMD EPYC).", "Together these used 4.8 vCPU-minutes.", "Of these, the runs added for a study of the band edges with spin–orbit coupling (methods run: r²SCAN+SOC) used 2.1 vCPU-minutes.", "A calculation may also rest on runs that weren't added for it."]}}